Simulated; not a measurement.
{"formula": "ScPd6Cu5", "space_group": "Cmmm", "property": "plasma frequency and Fermi velocity", "method": {"name": "r²SCAN", "program": "The DFT code and BoltzTraP2 26.3.1", "known_error": "In our tests on 28 metals, its plasma frequencies missed the measured ones by 13% in the median and were mostly too high, most of all in the magnets Fe and FeSn, at 1.7 and 2.6 times the measured."}, "notes": ["BoltzTraP2 interpolated the bands from 220 irreducible k-points. The sums over the Fermi surface are at 300 K, without spin–orbit coupling. The plasma frequency is Drude's, unscreened. All electrons are taken to have one mean free path λ, which isn't calculated. Correlations that make electrons heavier are left out."], "values": {"plasma_frequency_eV": 4.63, "rms_fermi_velocity_1e5_m_per_s": 6.94, "resistivity_times_mean_free_path_1e-16_ohm_m2": 16.7, "lowest_plasma_frequency_eV": 4.16, "highest_plasma_frequency_eV": 4.97, "resistivity_times_mean_free_path_along_best_axis_1e-16_ohm_m2": 14.6, "resistivity_times_mean_free_path_along_worst_axis_1e-16_ohm_m2": 20.2}, "structure": {"cell": {"a": 4.251, "b": 12.723, "c": 6.124}, "sites": [["Sc", "2a", 0, 0, 0], ["Pd", "4l", 0, 0.5, 0.259], ["Pd", "8n", 0, 0.1699, 0.2552], ["Cu", "2d", 0, 0, 0.5], ["Cu", "4i", 0, 0.3327, 0], ["Cu", "4j", 0, 0.3357, 0.5]], "relaxed_in": "r²SCAN", "starting_structure": "a calculated one from the Alexandria database"}, "ground_state": {"method": "r²SCAN", "program": "dft", "energy_above_hull_meV_per_atom": 15, "magnetic_order": "none"}, "notes_on_the_results": {"notes": ["The plasma frequency is 4.97 eV along a, 4.72 along c and 4.16 along b, with a root mean square of 4.63. On their own k-mesh, these sums have 0.24 states per eV and atom at the Fermi level.", "The resistivity times λ is 14.6 × 10⁻¹⁶ Ω m² along a, 16.2 along c and 20.2 along b, with a harmonic mean of 16.7."]}, "run_times": {"this_property": ["r²SCAN single point with band energies, 3 runs (12 atoms, 270 k-points): from 6 s (bands at 88 k-points) to 22 s (bands at 320 k-points) on 16 vCPUs, summing to 49 s.", "BoltzTraP2, band interpolation and Boltzmann transport, 2 runs (12 atoms, 5 bands): 8 s (220 irreducible k-points) and 9 s (88 irreducible k-points) on 4 vCPUs (Intel Xeon).", "Together these used 14 vCPU-minutes."]}}